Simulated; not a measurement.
{"formula": "Sr2InAs2", "space_group": "Cmc2_1", "property": "band gap", "method": {"name": "HSE06, without phonons or spin–orbit coupling, but for the values that name the coupling", "program": "dft", "known_error": "In our tests HSE06 closed several narrow gaps, of up to 0.3 eV, and an optical one of 0.75 eV. A zero can also be false where the real crystal has a lower symmetry."}, "values": {"band_gap_eV": 0.0, "band_gap_with_spin_orbit_eV": 0.0}, "structure": {"cell": {"a": 4.314, "b": 16.565, "c": 8.499}, "sites": [["Sr", "4a", 0, 0.0406, 0], ["Sr", "4a", 0, 0.1927, 0.3758], ["In", "4a", 0, 0.4009, 0.1614], ["As", "4a", 0, 0.1852, 0.7606], ["As", "4a", 0, 0.4488, 0.7849]], "relaxed_in": "r²SCAN+rVV10", "starting_structure": "a calculated one from the Alexandria database"}, "ground_state": {"method": "r²SCAN+rVV10", "program": "dft", "energy_above_hull_meV_per_atom": 127, "band_gap_eV": 0.0, "magnetic_order": "none"}, "notes_on_the_results": {"notes": ["When HSE06 is made self-consistent with spin–orbit coupling, there is still no gap."]}, "run_times": {"this_property": ["HSE06 single point with band energies (10 atoms, 80 k-points, bands at 5 k-points): 46 s on 16 vCPUs (AMD EPYC).", "r²SCAN+SOC single point with band energies (10 atoms, 80 k-points, with a search for the band edges over many further k-points): 43 s on 16 vCPUs (AMD EPYC).", "HSE06+SOC single point with band energies (10 atoms, 80 k-points, bands at 2 k-points): 6.3 min on 32 vCPUs (AMD EPYC).", "r²SCAN single point, 2 runs (10 atoms): 15 s (40 k-points) and 49 s (270 k-points) on 4 vCPUs (AMD EPYC).", "r²SCAN single point with band energies (10 atoms, 160 k-points, bands at 133 k-points): 22 s on 16 vCPUs (AMD EPYC).", "Together these used 3.9 vCPU-hours."]}}